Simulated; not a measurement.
{"formula": "Hf2Pt2AlBi", "space_group": "I-42d", "property": "spin–orbit splittings at the band edges", "method": {"name": "r²SCAN with spin–orbit coupling", "program": "dft", "known_error": "In our tests on 11 semiconductors with no atom heavier than tellurium, r²SCAN's split-off energies were typically 5% under the measured ones (in Carrier and Wei, arXiv:cond-mat/0403409), while its gaps are usually too narrow, and its spin splittings have had only one test against measurement (Sakano et al., arXiv:1205.3005)."}, "notes": ["The bands, and so the gap, were made self-consistent with spin–orbit coupling, with no atom moved.", "Coordinates of k are in the reciprocal axes of the conventional cell.", "The remaining notes are on the crystal's structure and ground state.", "In an intermetallic compound, boride, carbide or silicide of a transition metal, the gap in r²SCAN can be too wide as well as too narrow.", "With spin–orbit coupling a gap in r²SCAN is usually too narrow, so it needn't be nearer the real one than the gap without."], "structure": {"cell": {"a": 6.335, "c": 12.632}, "sites": [["Hf", "8c", 0, 0, 0.245], ["Pt", "8d", 0.2301, 0.25, 0.125], ["Al", "4a", 0, 0, 0], ["Bi", "4b", 0, 0, 0.5]], "relaxed_in": "r²SCAN", "starting_structure": "a calculated one from the Open Quantum Materials Database"}, "values": {"r²SCAN_gap_without_the_coupling_eV": 0.98, "r²SCAN_gap_with_the_coupling_eV": 0.87, "valence_top_at": "near k = (0.02, 0.02, 0)", "conduction_bottom_at": "near k = (0.02, 0.02, 0)", "valence_spin_splitting_meV": 24, "valence_spin_splitting_coefficient_α_eV_Å": 0.15, "conduction_spin_splitting_meV": 25, "conduction_spin_splitting_coefficient_α_eV_Å": 0.43}, "ground_state": {"method": "r²SCAN", "program": "dft", "energy_above_hull_meV_per_atom": 0, "magnetic_order": "none"}, "notes_on_the_results": {"notes": ["Without the coupling, the valence edge at Γ has three levels within 12 meV. With it, the second pair of levels there lies 16 meV lower than the first, and the third 435 meV lower. The closest fit to one threefold level has a split-off energy of 427 meV. That doesn't count as a value, since without the coupling another level lies 691 meV lower, and the coupling here may be strong enough to mingle the two.", "Without the coupling, the conduction edge isn't a threefold level that lies clear of the other bands, so it gets no split-off energy.", "Spins at the valence edge: the band's two branches lie 24 meV apart. The edge lies 0.058 Å⁻¹ from Γ, where time reversal makes them meet, and 1.4 meV higher than the band there. Near Γ they part by 2αk, with a linear coefficient α of 0.15 eV Å across [0 0 1] and next to nothing along it. The spins turn the opposite way to k as k goes round the point, in Dresselhaus's pattern. Their component along any one axis makes up at most 50% of their squared length, with each direction of k weighted by its splitting squared. Rashba's pattern makes up 0% of the spins' squared length, with the same weights.", "Spins at the conduction edge: the band's two branches lie 25 meV apart. The edge lies 0.029 Å⁻¹ from Γ, where time reversal makes them meet, and 6.9 meV lower than the band there. Near Γ they part by 2αk, with a linear coefficient α of 0.43 eV Å across [0 0 1] and next to nothing along it. The spins turn the opposite way to k as k goes round the point, in Dresselhaus's pattern. Their component along any one axis makes up at most 50% of their squared length, with each direction of k weighted by its splitting squared. Rashba's pattern makes up 0% of the spins' squared length, with the same weights."]}, "run_times": {"this_property": ["r²SCAN+SOC single point with band energies (12 atoms, 75 k-points, with a search for the band edges over many further k-points): 51 s on 16 vCPUs (AMD EPYC)."]}}